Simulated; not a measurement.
{"formula": "Mn2PdAu9", "space_group": "P4/mmm", "property": "magnetocrystalline anisotropy and orbital moments", "method": {"name": "r²SCAN with spin–orbit coupling, in the projected form, by second variation, summed by tetrahedra", "program": "dft", "known_error": "On 20 ferromagnetic metals in our tests, given their measured structures and orders, it had the measured easy direction for 16 and the anisotropy constant within a factor of two for 10, but another order can reverse its sign. r²SCAN has no unique form for spins that can tilt. On 60 random magnets with small cells, in the DFT code but with smearing, older PAW data and coarser k-meshes, the spin–orbit part in its multicollinear form, which we trust less, differed from the projected form's by a median of 21%, and had the other sign for 6. In the projected form, second variation came within 10% of self-consistent runs for 56 of the 58 of those that had both."}, "notes": ["With so heavy an element, second variation can be a third off a self-consistent result.", "The anisotropy is for 0 K, and includes the dipolar energy. We haven't tested the orbital moments against measurements.", "An element's sites are numbered as they come in the structure.", "The remaining notes are on the crystal's structure and ground state.", "r²SCAN can give a metal moments that are too large, or that the real one lacks, and can choose the wrong order."], "values": {"anisotropy_constant_MJ_per_m3": -0.45, "anisotropy_energy_meV_per_magnetic_atom": -0.29, "easy_plane_at_right_angles_to": "c", "direction_is_clear_of_the_k_point_error": true, "orbital_moments_μB": {"spins along c": {"Mn": -0.003, "Pd": 0.01, "Au1": 0.006, "Au3": 0.018, "Au4": 0.014}, "spins along a": {"Mn": 0.003, "Pd": 0.012, "Au1": 0.009, "Au3": 0.018, "Au4": 0.016}}}, "structure": {"cell": {"a": 4.101, "c": 12.126}, "sites": [["Mn", "2g", 0, 0, 0.329], ["Pd", "1a", 0, 0, 0], ["Au", "1c", 0.5, 0.5, 0], ["Au", "2e", 0, 0.5, 0.5], ["Au", "2h", 0.5, 0.5, 0.333], ["Au", "4i", 0, 0.5, 0.167]], "relaxed_in": "r²SCAN", "starting_structure": "a calculated one from the Alexandria database"}, "ground_state": {"method": "r²SCAN", "program": "dft", "energy_above_hull_meV_per_atom": 35, "magnetic_order": "antiferromagnetic"}, "notes_on_the_results": {"notes": ["In the calculated order, spins are parallel out to 4.10 Å, and opposed in all of the Mn–Mn pairs at 4.15 Å and in none at 5.80 Å. The real crystal's pattern can be another.", "Spin–orbit coupling is added to the collinear state by second variation. In r²SCAN the spin moments within atomic spheres are Mn ±4.37, Pd ±0.06, Au3 ±0.06, Au4 ±0.05 μB.", "The spins lie in the plane at right angles to c. Along c they cost 0.287 meV per magnetic atom more, so K = −0.45 MJ/m³, to within about 0.04 from the k-points and how they are summed.", "In meV per magnetic atom, the energy along a less that along c is made of −0.197 from spin–orbit coupling in second variation with smearing, +0.022 from removing the smearing and −0.112 from the dipolar fields between the atoms (without a sample's shape). Half the change in each element's spin–orbit energy is Mn −0.090, Pd −0.016, Au −0.120. That splits what two elements cause together equally between them, and would add up to the first part if second order were exact.", "Orbital moments are means over a site's atoms, projected on orthogonalised (Löwdin) atomic orbitals, in second variation, and positive where parallel to the atom's spin.", "The dipolar part is summed over the spin density of the run without spin–orbit coupling. It leaves out each atom's field on itself, taking an atom to be all the points that lie nearest to it.", "In its projected form, r²SCAN sees the spin density only along the direction that is being tested, so a tilt of the spins away from that direction has no exchange field.", "The finest k-mesh has 2,646 points. The directions' energies are summed on it by tetrahedra, which have no smearing but converge more slowly with the k-mesh. The density, the spin and orbital moments and the elements' shares have a Gaussian smearing of 0.1 eV. The PAW data and the cutoff, of 528 eV, are the defaults of the DFT code."]}, "run_times": {"this_property": ["r²SCAN single point (24 atoms, 98 k-points, spin-polarised): 39 s on 8 vCPUs (Intel Xeon).", "NumPy and SciPy, dipolar sum over the spin density: 14 s on 8 vCPUs (Intel Xeon).", "r²SCAN single point with force-theorem magnetic anisotropy, continued from the converged state, 3 runs (24 atoms, 98 k-points, spin-polarised): from 2.4 min to 13 min (2,646-point k-mesh for the non-self-consistent bands) on 8 vCPUs (Intel Xeon), summing to 24 min.", "Together these used 3.3 vCPU-hours."]}}